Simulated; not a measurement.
{"step": "CH3CHCH* → CH3CCH* + H*", "face": "Ru(10-15)", "about": "Part of a network of reactions for the thermal atomic layer deposition of Ru on itself. The slab was cut from the crystal at rev-vdW-DF2's lattice (a = 2.711, c = 4.276 Å), and is 7.2 Å thick, with its lowest 50% of atoms held. It has narrow (0001) terraces, between steps of both close-packed sorts. In rev-vdW-DF2's tests of this slab with Cl, CO and an adatom, a finer k-mesh than the energies' moved an energy of adsorption by up to 0.01 eV (0.6%), a wider cell (where the site was the same) by 0.01 eV (0.6%), and more held layers by 0.13 eV (7.0%), where the percentages are of those energies' mean size.", "method": "Plane-wave PAW DFT in our DFT code. rev-vdW-DF2 made the structures and vibrations, from starts that learned potentials proposed, and r²SCAN+rVV10, optB88-vdW and RPBE are single points on those structures. optB88-vdW is close kin to rev-vdW-DF2, so their agreement shows little, and RPBE has no dispersion, so it binds large fragments too weakly. A star marks what is adsorbed. Each fragment is alone in its cell on a clean face, where a film that grows is crowded and rough. Energies are electronic, with no zero-point energy unless they say so. The slab is Ru80, with its lowest 40 atoms held, in a cell of 1.35 nm² by 25 Å, with a dipole correction. Its k-mesh is 2×2 shifted for structures and 3×3 for energies, which are extrapolated from a Gaussian smearing of 0.2 eV. Each energy had a search for lower electronic states. rev-vdW-DF2's also tested for a magnet, and the other methods have spin only where it found one. Wavenumbers are with the slab held still, so by the reduced mass the stretch of a bond to one of its atoms is too low, by up to about half where that atom is much the lighter. Reactants and products are each at their lowest found, and apart, from runs that aren't among those timed here. Atoms count as bonded within 1.22 times the sum of their covalent radii plus 0.1 Å, and hollows of different stacking aren't told apart.", "search": "The learned potential PET-MAD began 18 scans and 40 guesses with the bonds half made, and refined the lowest, which it also tried at 24 other places. Another learned potential climbed from 32 copies of the lowest tops. DFT tried 2 of the lowest paths, and a lower one may exist. Moves between sites and conformers are taken to be faster than the step. One calculator jumped between all these structures, which is the likely cause of any warning on its trajectory's energy.", "known_errors": ["Against 15 barriers of small molecules on Ru, Rh, Ir and NiAl, derived from measurements (three are those of functionals that match molecular beams, one of them RPBE), the mean absolute error was 0.41 eV (46% of the mean size) in rev-vdW-DF2, 0.50 (55%) in r²SCAN+rVV10, 0.35 (39%) in optB88-vdW and 0.16 (18%) in RPBE. On average rev-vdW-DF2 put the 7 from the gas 0.56 eV (77%) too low, the 5 splittings on the surface 0.29 eV (31%) too low and the 3 recombinations 0.28 eV (22%) too high. In rev-vdW-DF2, 29 differences between them of over 0.2 eV (0.87 on average) were 58% off, and 86% had the right sign. So rev-vdW-DF2 missed our pass mark (0.2 eV and 25%, with differences under 50% off and 85% right in sign). RPBE met it. Trends between faces are barely tested. No measured case had a halogen, a precursor or a large ligand, or was on Mo or a silicide.", "A random 162 steps were searched again on PET-MAD alone, about three times as hard and from another seed. In rev-vdW-DF2 its top was over 0.1 eV lower (about 14% of a typical barrier) in 24, and that much higher in 11. Only 10 of the lower ones were converged saddles that lead to the products, and those were at most 0.5 eV lower.", "As a test of the program alone, VASP made r²SCAN+rVV10 single points on the same structures for 1099 steps of smaller fragments without spin. Its barriers differed from our DFT code's by a mean 0.004 eV (0.6% of their mean size), and by at most 0.03."], "outcome": "The top is a saddle that was converged on DFT's forces, with a negative curvature along its mode. DFT relaxations from its two sides gave the structures before and after it. Those could stop at 0.05 eV/Å, so either may be a shelf and no true minimum.", "top_above_the_reactants_eV": {"rev-vdW-DF2": 0.14, "r²SCAN+rVV10": 0.15, "optB88-vdW": 0.17, "RPBE": 0.16, "range": "0.03 eV, 19% of their mean size (0.03 eV without RPBE)"}, "reaction_energy_eV": {"rev-vdW-DF2": -0.7, "r²SCAN+rVV10": -0.75, "optB88-vdW": -0.69, "RPBE": -0.72, "range": "0.06 eV, 8% of their mean size (0.06 eV without RPBE)", "signs": "agree"}, "rates": {"about": "By transition-state theory, at kT/h over the highest in free energy of the top and the two sides, with no tunnelling, diffusion or count of equivalent paths. Where two fragments meet, a constant is per site, and is to be multiplied by both coverages. The adsorbate's atoms vibrate harmonically on a rigid slab, with imaginary modes and those under 50 cm⁻¹ raised to that, which understates the entropy of what is loosely bound.", "°C": [200, 300, 400], "forward": {"rev-vdW-DF2_zero_point_change_to_the_top_eV": -0.09, "rev-vdW-DF2_prefactor_over_the_top_at_300_°C_per_s": "7.5e+12", "log10_rate_constant_per_s": {"rev-vdW-DF2": [12.2, 12.4, 12.5], "r²SCAN+rVV10": [12.2, 12.3, 12.5], "optB88-vdW": [12.0, 12.2, 12.4], "RPBE": [12.1, 12.3, 12.4], "range": [0.2, 0.2, 0.1], "range_without_RPBE": [0.2, 0.2, 0.1]}}, "backward": {"rev-vdW-DF2_zero_point_change_to_the_top_eV": 0.0, "rev-vdW-DF2_prefactor_over_the_top_at_300_°C_per_s": "3.4e+12", "log10_rate_constant_per_s": {"rev-vdW-DF2": [3.5, 5.1, 6.2], "r²SCAN+rVV10": [2.9, 4.6, 5.8], "optB88-vdW": [3.3, 5.0, 6.1], "RPBE": [3.2, 4.8, 6.0], "range": [0.6, 0.5, 0.4], "range_without_RPBE": [0.6, 0.5, 0.4]}}}, "in_rev-vdW-DF2": {"apart": {"CH3CHCH*": "C to 3 Ru; H to 1 Ru (×2); C to 2 Ru", "CH3CCH*": "C to 3 Ru; H to 1 Ru; C to 2 Ru", "H*": "H to 2 Ru"}, "along_the_path": {"before": {"eV_against_the_top_on_the_structures_mesh": -0.14, "parting_C3–H4_Å": 1.19, "bonded": "C to 3 Ru; H to 1 Ru (×2); C to 2 Ru"}, "top": {"eV_against_the_top_on_the_structures_mesh": 0.0, "parting_C3–H4_Å": 1.54, "bonded": "C to 3 Ru; H to 1 Ru (×2); C to 2 Ru"}, "after": {"eV_against_the_top_on_the_structures_mesh": -0.84, "parting_C3–H4_Å": 2.92, "bonded": "C to 3 Ru; H to 1 Ru; C to 2 Ru; H to 2 Ru"}}, "at_the_top": {"bonds_to_the_slab_Å": {"C1–Ru(s)": [2.1, 2.11, 2.18], "H2–Ru(s)": [1.86], "C3–Ru(s)": [2.12, 2.24], "H4–Ru(s)": [1.67]}, "own_bonds_Å": {"C1–H2": 1.2, "C1–C3": 1.46, "C3–C5": 1.52, "C5–H6": 1.1, "C5–H7": 1.1, "C5–H8": 1.1}, "bader_charge_e": -0.66, "bader_charges_e": {"C1": -0.43, "H2": -0.01, "C3": -0.23, "H4": -0.07, "C5": 0.02, "H6": 0.01, "H7": 0.02, "H8": 0.02}, "work_function_eV": {"clean": 4.87, "with_it": 4.61}, "d_band_centre_of_the_bonded_atoms_when_clean_eV": -1.45, "largest_move_of_a_slab_atom_Å": 0.08, "wavenumbers_cm-1": "777i 122 152 198 263 317 362 428 565 590 652 892 976 1025 1143 1339 1357 1417 1428 1819 2001 2909 2973 3016", "structure_Å": "C1 0.00 0.00 0.10; H2 -0.96 -0.11 0.82; C3 1.17 0.22 0.95; H4 1.72 -1.18 1.28; C5 0.95 0.61 2.40; H6 0.39 -0.17 2.95; H7 0.36 1.54 2.45; H8 1.91 0.77 2.93; Ru(s) 0.09 1.42 -1.46; Ru(s) 0.39 -1.35 -1.46; Ru(s) -2.01 -0.20 -0.71; Ru(s) 2.38 1.59 -0.11; Ru(s) 2.68 -1.06 -0.09"}}, "run_times": ["a search for a fragment's poses with the learned potential PET-MAD (88 atoms): 477 s on 16 vCPUs (AMD EPYC).", "a search for a step's saddles with the learned potential PET-MAD (88 atoms): 382 s on 16 vCPUs (Intel Xeon).", "rev-vdW-DF2 search for a saddle and its ends in our DFT code, with the learned potential PET-MAD choosing the steps (88 atoms): 814 s on 16 vCPUs (AMD EPYC).", "rev-vdW-DF2 relaxation of a slab in our DFT code (80 atoms): 45 s on 16 vCPUs (AMD EPYC).", "rev-vdW-DF2 single point on a slab in our DFT code, with a search for lower electronic states, 3 runs (80 to 88 atoms): 31 to 407 s each on 16 vCPUs (AMD EPYC).", "r²SCAN+rVV10 single point on a slab in our DFT code, with a search for lower electronic states, 2 runs (80 to 88 atoms): 170 to 768 s each on 16 vCPUs (AMD EPYC, Intel Xeon).", "optB88-vdW single point on a slab in our DFT code, with a search for lower electronic states, 2 runs (80 to 88 atoms): 45 to 167 s each on 16 vCPUs (AMD EPYC, Intel Xeon).", "RPBE single point on a slab in our DFT code, with a search for lower electronic states, 2 runs (80 to 88 atoms): 39 to 70 s each on 16 vCPUs (AMD EPYC).", "searches for saddles and their ends with a learned potential, and not DFT (88 atoms): 38 s on one shared H100.", "rev-vdW-DF2 force constants of an adsorbate by finite differences in our DFT code, 2 runs (88 atoms): 632 to 873 s each on 16 vCPUs (AMD EPYC, Intel Xeon)."]}